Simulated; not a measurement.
{"formula": "Sc5ZnGa4", "space_group": "P4/mmm", "property": "plasma frequency and Fermi velocity", "method": {"name": "r²SCAN", "program": "The DFT code and BoltzTraP2 26.3.1", "known_error": "In our tests on 28 metals, its plasma frequencies missed the measured ones by 13% in the median and were mostly too high, most of all in the magnets Fe and FeSn, at 1.7 and 2.6 times the measured."}, "notes": ["BoltzTraP2 interpolated the bands from 1834 irreducible k-points. The sums over the Fermi surface are at 300 K, without spin–orbit coupling. The plasma frequency is Drude's, unscreened. All electrons are taken to have one mean free path λ, which isn't calculated. Correlations that make electrons heavier are left out."], "structure": {"cell": {"a": 3.337, "c": 16.663}, "sites": [["Sc", "1a", 0, 0, 0], ["Sc", "2g", 0, 0, 0.2007], ["Sc", "2g", 0, 0, 0.4015], ["Zn", "1d", 0.5, 0.5, 0.5], ["Ga", "2h", 0.5, 0.5, 0.1005], ["Ga", "2h", 0.5, 0.5, 0.303]], "relaxed_in": "r²SCAN", "starting_structure": "a calculated one from the Alexandria database"}, "values": {"plasma_frequency_eV": 3.29, "rms_fermi_velocity_1e5_m_per_s": 4.1, "resistivity_times_mean_free_path_1e-16_ohm_m2": 20.9, "lowest_plasma_frequency_eV": 2.46, "highest_plasma_frequency_eV": 3.64, "resistivity_times_mean_free_path_along_best_axis_1e-16_ohm_m2": 17.1, "resistivity_times_mean_free_path_along_worst_axis_1e-16_ohm_m2": 38.1}, "ground_state": {"method": "r²SCAN", "program": "dft", "energy_above_hull_meV_per_atom": 45, "magnetic_order": "none"}, "notes_on_the_results": {"notes": ["The plasma frequency is 3.64 eV in the ab plane and 2.46 along c, with a root mean square of 3.29. On their own k-mesh, these sums have 0.46 states per eV and atom at the Fermi level.", "The resistivity times λ is 17.1 × 10⁻¹⁶ Ω m² in the ab plane and 38.1 along c, with a harmonic mean of 20.9."]}, "run_times": {"this_property": ["r²SCAN single point with band energies (10 atoms, 288 k-points, bands at 56 k-points): 12 s on 4 vCPUs (AMD EPYC).", "r²SCAN single point with band energies, 8 runs (10 atoms, 288 k-points): from 8 s (bands at 128 k-points) to 30 s (bands at 1,834 k-points) on 16 vCPUs (AMD EPYC), summing to 2.2 min.", "BoltzTraP2, band interpolation and Boltzmann transport, 5 runs (10 atoms, 10 bands): from 6 s (56 irreducible k-points) to 26 s (1,834 irreducible k-points) on 4 vCPUs (AMD EPYC), summing to 61 s.", "Together these used 40 vCPU-minutes."]}}